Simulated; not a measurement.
{"series": "Si in place of Ru at the interfaces of RuAl (CsCl type)", "what_changes": "the other material or the faces that meet", "about": "These values are gathered from the members' own records, and the series may have further members that aren't given here. A pair of members is compared in the methods that have both. The methods disagree on it if two put it in opposite orders, each by more than any stated margin, and it's otherwise too close to tell if one is within that margin. Signs are counted likewise. A percentage is null where the mean size is within the margin. Agreement between methods doesn't show that they're right.", "quantities": [{"quantity": "segregation energy, in eV: the guest's lowest form at the interface less its lowest in the bulk, so negative where it's bound", "methods_and_checks": [{"for": ["coincidence interface of RuAl(110) with N-terminated TiN(111)", "coincidence interface of RuAl(110) with Si-terminated 3C-SiC(111)", "coincidence interface of RuAl(110) with Ti-terminated TiN(111)", "coincidence interface of RuAl(110) with Ti(0001)", "coincidence interface of RuAl(110) with Ta-terminated WC-type TaN(0001)", "metastable form of the coincidence interface of RuAl(110) with O-terminated α-quartz SiO2(0001)", "coincidence interface of RuAl(110) with O-terminated α-quartz SiO2(0001)"], "about": "r²SCAN relaxations, from a learned potential's search, with the other methods as single points on those structures, scaled to their own lattices. They're at 0 K, with one guest in a small periodic cell. A guest is kept to its named sort of site, in the bulk too, though it may prefer another. In our tests on 6 cases at interfaces, twice the area moved the lowest segregation energy by 0.04 eV on average (8% of the mean size, and at most 0.11 eV), and the change in the work of separation by 0.07 eV on average (8% of the mean size, and at most 0.18 eV). Harder searches on other potentials found a form over 0.05 eV lower, in the bulk or at the interface, in none of 20 random cases, and on the faces in 4 of 20. None of those tests had a compound wire or SiO2. The perfect crystal's energy, from which a segregation energy counts, is corrected to a cell of 432 sites, by r²SCAN's change there, in every method. Too few measurements could be compared to pass or fail our segregation energies at interfaces. Against the only one, a loosely measured enthalpy at Al's interface with Al₂O₃, r²SCAN bound the guest too weakly, by 57% of the measured size."}, {"for": ["coincidence interface of RuAl(110) with hcp Co(0001)"], "about": "A guest is kept to its named sort of site, in the bulk too, though it may prefer another. In our tests on 6 cases at interfaces, twice the area moved the lowest segregation energy by 0.04 eV on average (8% of the mean size, and at most 0.11 eV), and the change in the work of separation by 0.07 eV on average (8% of the mean size, and at most 0.18 eV). Harder searches on other potentials found a form over 0.05 eV lower, in the bulk or at the interface, in none of 20 random cases, and on the faces in 4 of 20. None of those tests had a compound wire or SiO2. The perfect crystal's energy, from which a segregation energy counts, is corrected to a cell of 432 sites, by r²SCAN's change there, in every method. Too few measurements could be compared to pass or fail our segregation energies at interfaces. Against the only one, a loosely measured enthalpy at Al's interface with Al₂O₃, r²SCAN bound the guest too weakly, by 57% of the measured size."}], "members": [{"member": "coincidence interface of RuAl(110) with N-terminated TiN(111)", "r²SCAN": -1.25, "PBEsol": -1.29, "RPBE": -1.19}, {"member": "coincidence interface of RuAl(110) with Si-terminated 3C-SiC(111)", "note": "In r²SCAN, at the interface, the cell without the guest is magnetic, which may be an artefact.", "r²SCAN": -0.65, "PBEsol": -0.67, "RPBE": -0.67}, {"member": "coincidence interface of RuAl(110) with hcp Co(0001)"}, {"member": "coincidence interface of RuAl(110) with Ti-terminated TiN(111)", "r²SCAN": -0.32, "PBEsol": -0.49, "RPBE": -0.4}, {"member": "coincidence interface of RuAl(110) with Ti(0001)", "r²SCAN": 0.03, "PBEsol": -0.05, "RPBE": -0.03}, {"member": "coincidence interface of RuAl(110) with Ta-terminated WC-type TaN(0001)", "note": "A form at the interface that relaxed about 0.5 eV lower isn't counted, since in it the guest or a host's atom moved to the other element's site.", "r²SCAN": -0.05, "PBEsol": -0.27, "RPBE": -0.22}, {"member": "metastable form of the coincidence interface of RuAl(110) with O-terminated α-quartz SiO2(0001)", "note": "The clean interface is only metastable. In r²SCAN, at the interface, the final single point has forces of up to 0.35 eV/Å, so the form may lie somewhat lower. In r²SCAN and RPBE, at the interface, the cell without the guest is magnetic, which may be an artefact. The clean interface already has Ru on sites of the crystal's Al (0.5 to 2.6 Å from the plane). Sites here are named by their atoms in the clean cell. So a guest or vacancy in such an atom's place is really on the other sublattice, and its binding includes that antisite's removal, while the other element in its place restores the crystal's order.", "r²SCAN": -2.85, "PBEsol": -2.99, "RPBE": -2.94}, {"member": "coincidence interface of RuAl(110) with O-terminated α-quartz SiO2(0001)", "note": "In r²SCAN, at the interface, the final single point has forces of up to 0.27 eV/Å, so the form may lie somewhat lower. In r²SCAN and RPBE, at the interface, the cell without the guest is magnetic, which may be an artefact. The clean interface already has Ru on sites of the crystal's Al (2.4 to 2.6 Å from the plane). Sites here are named by their atoms in the clean cell. So a guest or vacancy in such an atom's place is really on the other sublattice, and its binding includes that antisite's removal, while the other element in its place restores the crystal's order.", "r²SCAN": -2.93, "PBEsol": -2.82, "RPBE": -2.73}]}, {"quantity": "change in the ideal work of separation, in eV for each guest, when the interface is parted into two free faces, with the guest on the face of the wire", "methods_and_checks": [{"for": ["coincidence interface of RuAl(110) with N-terminated TiN(111)", "coincidence interface of RuAl(110) with Si-terminated 3C-SiC(111)", "coincidence interface of RuAl(110) with Ti-terminated TiN(111)", "coincidence interface of RuAl(110) with Ti(0001)", "coincidence interface of RuAl(110) with Ta-terminated WC-type TaN(0001)", "metastable form of the coincidence interface of RuAl(110) with O-terminated α-quartz SiO2(0001)", "coincidence interface of RuAl(110) with O-terminated α-quartz SiO2(0001)"], "about": "r²SCAN relaxations, from a learned potential's search, with the other methods as single points on those structures, scaled to their own lattices. They're at 0 K, with one guest in a small periodic cell. A guest is kept to its named sort of site, in the bulk too, though it may prefer another. In our tests on 6 cases at interfaces, twice the area moved the lowest segregation energy by 0.04 eV on average (8% of the mean size, and at most 0.11 eV), and the change in the work of separation by 0.07 eV on average (8% of the mean size, and at most 0.18 eV). Harder searches on other potentials found a form over 0.05 eV lower, in the bulk or at the interface, in none of 20 random cases, and on the faces in 4 of 20. None of those tests had a compound wire or SiO2. This sort missed its lab check, of the sign of a guest's effect on adhesion. With the guest in the lowest form that counted on either face, r²SCAN (in some cases r²SCAN+rVV10) had the right sign in 12 of 13 cases where it lowers a measured adhesion, and in 6 of 11 where it raises one (3 of 11 before we found values on oxides' faces unsound, and stopped counting them). With the guest kept on the wire's face those were 9 of 13 and 9 of 11. Most of the measurements are loose, and a bare face can be far more reactive than a real one."}, {"for": ["coincidence interface of RuAl(110) with hcp Co(0001)"], "about": "A guest is kept to its named sort of site, in the bulk too, though it may prefer another. In our tests on 6 cases at interfaces, twice the area moved the lowest segregation energy by 0.04 eV on average (8% of the mean size, and at most 0.11 eV), and the change in the work of separation by 0.07 eV on average (8% of the mean size, and at most 0.18 eV). Harder searches on other potentials found a form over 0.05 eV lower, in the bulk or at the interface, in none of 20 random cases, and on the faces in 4 of 20. None of those tests had a compound wire or SiO2. This sort missed its lab check, of the sign of a guest's effect on adhesion. With the guest in the lowest form that counted on either face, r²SCAN (in some cases r²SCAN+rVV10) had the right sign in 12 of 13 cases where it lowers a measured adhesion, and in 6 of 11 where it raises one (3 of 11 before we found values on oxides' faces unsound, and stopped counting them). With the guest kept on the wire's face those were 9 of 13 and 9 of 11. Most of the measurements are loose, and a bare face can be far more reactive than a real one."}], "members": [{"member": "coincidence interface of RuAl(110) with N-terminated TiN(111)", "note": "In r²SCAN, on the faces, the cell without the guest is magnetic, which may be an artefact. In r²SCAN, on the faces, the final single point has forces of up to 0.35 eV/Å, so the form may lie somewhat lower.", "r²SCAN": -0.15, "PBEsol": -0.18, "RPBE": -0.12}, {"member": "coincidence interface of RuAl(110) with Si-terminated 3C-SiC(111)", "note": "In r²SCAN, at the interface, the cell without the guest is magnetic, which may be an artefact. In r²SCAN, PBEsol and RPBE, on the faces, the cell without the guest is magnetic, and the guest can change its moments. ", "r²SCAN": -0.78, "PBEsol": -0.84, "RPBE": -0.67}, {"member": "coincidence interface of RuAl(110) with hcp Co(0001)"}, {"member": "coincidence interface of RuAl(110) with Ti-terminated TiN(111)", "note": "In r²SCAN, PBEsol and RPBE, on the faces, the cell without the guest is magnetic, and the guest can change its moments. The clean RuAl parts more easily within itself, so this isn't where the joint would break, and its own atoms may also gain by staying on the other face.", "r²SCAN": -1.1, "PBEsol": -1.01, "RPBE": -0.95}, {"member": "coincidence interface of RuAl(110) with Ti(0001)", "note": "In r²SCAN, PBEsol and RPBE, on the faces, the cell without the guest is magnetic, and the guest can change its moments. The clean RuAl parts more easily within itself, so this isn't where the joint would break, and its own atoms may also gain by staying on the other face.", "r²SCAN": -1.45, "PBEsol": -1.41, "RPBE": -1.29}, {"member": "coincidence interface of RuAl(110) with Ta-terminated WC-type TaN(0001)", "note": "A form at the interface that relaxed about 0.5 eV lower isn't counted, since in it the guest or a host's atom moved to the other element's site. In r²SCAN, on the faces, the cell without the guest is magnetic, which may be an artefact. The clean RuAl parts more easily within itself, so this isn't where the joint would break, and its own atoms may also gain by staying on the other face.", "r²SCAN": -1.44, "PBEsol": -1.29, "RPBE": -1.18}, {"member": "metastable form of the coincidence interface of RuAl(110) with O-terminated α-quartz SiO2(0001)", "note": "The clean interface is only metastable. In r²SCAN, at the interface, the final single point has forces of up to 0.35 eV/Å, so the form may lie somewhat lower. In r²SCAN and RPBE, at the interface, the cell without the guest is magnetic, which may be an artefact. In r²SCAN, PBEsol and RPBE, on the faces, the cell without the guest is magnetic, and the guest can change its moments. The clean RuAl parts more easily within itself, so this isn't where the joint would break, and its own atoms may also gain by staying on the other face. So its faces are metastable, and the value of a guest that disturbs them is unsure by up to about 2.1 eV. The bare oxygen-rich face is far more reactive than a real one, and the lowest way of pairing its oxygens wasn't searched for. The clean interface already has Ru on sites of the crystal's Al (0.5 to 2.6 Å from the plane). Sites here are named by their atoms in the clean cell. So a guest or vacancy in such an atom's place is really on the other sublattice, and its binding includes that antisite's removal, while the other element in its place restores the crystal's order.", "r²SCAN": 0.0, "PBEsol": 0.04, "RPBE": 0.21}, {"member": "coincidence interface of RuAl(110) with O-terminated α-quartz SiO2(0001)", "note": "In r²SCAN, at the interface, the final single point has forces of up to 0.27 eV/Å, so the form may lie somewhat lower. In r²SCAN and RPBE, at the interface, the cell without the guest is magnetic, which may be an artefact. In r²SCAN and RPBE, on the faces, the cell without the guest is magnetic, which may be an artefact. The clean RuAl parts more easily within itself, so this isn't where the joint would break, and its own atoms may also gain by staying on the other face. So its faces are metastable, and the value of a guest that disturbs them is unsure by up to about 1.3 eV. The bare oxygen-rich face is far more reactive than a real one, and the lowest way of pairing its oxygens wasn't searched for. The clean interface already has Ru on sites of the crystal's Al (2.4 to 2.6 Å from the plane). Sites here are named by their atoms in the clean cell. So a guest or vacancy in such an atom's place is really on the other sublattice, and its binding includes that antisite's removal, while the other element in its place restores the crystal's order.", "r²SCAN": 0.1, "PBEsol": 0.17, "RPBE": 0.15}]}, {"quantity": "change in the ideal work of separation, in eV for each guest, when the interface is parted into two free faces, with the guest on the face of the other material", "methods_and_checks": [{"for": ["coincidence interface of RuAl(110) with N-terminated TiN(111)", "coincidence interface of RuAl(110) with Si-terminated 3C-SiC(111)", "coincidence interface of RuAl(110) with Ti-terminated TiN(111)", "coincidence interface of RuAl(110) with Ta-terminated WC-type TaN(0001)"], "about": "r²SCAN relaxations, from a learned potential's search, with the other methods as single points on those structures, scaled to their own lattices. They're at 0 K, with one guest in a small periodic cell. A guest is kept to its named sort of site, in the bulk too, though it may prefer another. In our tests on 6 cases at interfaces, twice the area moved the lowest segregation energy by 0.04 eV on average (8% of the mean size, and at most 0.11 eV), and the change in the work of separation by 0.07 eV on average (8% of the mean size, and at most 0.18 eV). Harder searches on other potentials found a form over 0.05 eV lower, in the bulk or at the interface, in none of 20 random cases, and on the faces in 4 of 20. None of those tests had a compound wire or SiO2. This sort missed its lab check, of the sign of a guest's effect on adhesion. With the guest in the lowest form that counted on either face, r²SCAN (in some cases r²SCAN+rVV10) had the right sign in 12 of 13 cases where it lowers a measured adhesion, and in 6 of 11 where it raises one (3 of 11 before we found values on oxides' faces unsound, and stopped counting them). With the guest kept on the wire's face those were 9 of 13 and 9 of 11. Most of the measurements are loose, and a bare face can be far more reactive than a real one."}, {"for": ["coincidence interface of RuAl(110) with hcp Co(0001)"], "about": "A guest is kept to its named sort of site, in the bulk too, though it may prefer another. In our tests on 6 cases at interfaces, twice the area moved the lowest segregation energy by 0.04 eV on average (8% of the mean size, and at most 0.11 eV), and the change in the work of separation by 0.07 eV on average (8% of the mean size, and at most 0.18 eV). Harder searches on other potentials found a form over 0.05 eV lower, in the bulk or at the interface, in none of 20 random cases, and on the faces in 4 of 20. None of those tests had a compound wire or SiO2. This sort missed its lab check, of the sign of a guest's effect on adhesion. With the guest in the lowest form that counted on either face, r²SCAN (in some cases r²SCAN+rVV10) had the right sign in 12 of 13 cases where it lowers a measured adhesion, and in 6 of 11 where it raises one (3 of 11 before we found values on oxides' faces unsound, and stopped counting them). With the guest kept on the wire's face those were 9 of 13 and 9 of 11. Most of the measurements are loose, and a bare face can be far more reactive than a real one."}], "members": [{"member": "coincidence interface of RuAl(110) with N-terminated TiN(111)", "note": "In r²SCAN, on the faces, the cell without the guest is magnetic, which may be an artefact. In r²SCAN, on the faces, the final single point has forces of up to 0.35 eV/Å, so the form may lie somewhat lower.", "r²SCAN": -0.36, "PBEsol": -0.89, "RPBE": -0.32}, {"member": "coincidence interface of RuAl(110) with Si-terminated 3C-SiC(111)", "note": "In r²SCAN, at the interface, the cell without the guest is magnetic, which may be an artefact. In r²SCAN, PBEsol and RPBE, on the faces, the cell without the guest is magnetic, and the guest can change its moments. ", "r²SCAN": -0.36, "PBEsol": -0.57, "RPBE": -0.52}, {"member": "coincidence interface of RuAl(110) with hcp Co(0001)"}, {"member": "coincidence interface of RuAl(110) with Ti-terminated TiN(111)", "note": "In r²SCAN, PBEsol and RPBE, on the faces, the cell without the guest is magnetic, and the guest can change its moments. The clean RuAl parts more easily within itself, so this isn't where the joint would break, and its own atoms may also gain by staying on the other face.", "r²SCAN": 0.03, "PBEsol": 0.11, "RPBE": -0.07}, {"member": "coincidence interface of RuAl(110) with Ta-terminated WC-type TaN(0001)", "note": "A form at the interface that relaxed about 0.5 eV lower isn't counted, since in it the guest or a host's atom moved to the other element's site. In r²SCAN, on the faces, the cell without the guest is magnetic, which may be an artefact. The clean RuAl parts more easily within itself, so this isn't where the joint would break, and its own atoms may also gain by staying on the other face.", "r²SCAN": -0.68, "PBEsol": -0.4, "RPBE": -0.61}]}]}